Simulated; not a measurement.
{"formula": "SrYIn4O8", "space_group": "R3m", "property": "Bader charges", "method": {"name": "r²SCAN, with Bader's analysis of the density", "program": "our DFT code", "known_error": "In our tests on over 100 crystals, our DFT code's and VASP's mean charges of an element differed by 0.01 e in the median, and by about 0.3 e at most, in perchlorates, where our DFT code's match a calculation with all the electrons."}, "notes": ["Sites are numbered by element in the order of the structure's list, and are given only where an element's atoms differ by 0.05 e or more.", "A Bader charge is not an oxidation state: in a salt it's usually smaller, and in an alloy it also counts how the atoms share the space.", "Our own script averages the atoms' charges, and gives any maximum of the density on a bond between two like atoms of a non-metal or metalloid to those atoms.", "Electrons between the atoms, as in an electride, count as an atom's unless the density has a maximum there."], "structure": {"cell": {"a": 6.643, "c": 16.597}, "sites": [["Sr", "3a", 0, 0, 0], ["Y", "3a", 0, 0, 0.3729], ["In", "3a", 0, 0, 0.7497], ["In", "9b", 0.1652, 0.8348, 0.2082], ["O", "3a", 0, 0, 0.1433], ["O", "3a", 0, 0, 0.6105], ["O", "9b", 0.155, 0.845, 0.4641], ["O", "9b", 0.189, 0.811, 0.9498]], "relaxed_in": "r²SCAN", "starting_structure": "a calculated one from the Alexandria database"}, "values": {"mean_charges_e": {"Sr": 1.59, "Y": 2.23, "In": 1.77, "O": -1.36}, "charges_of_unlike_sites_e": {"In1": 1.48, "In2": 1.87, "O1": -1.35, "O2": -1.3, "O3": -1.35, "O4": -1.4}, "mean_basin_volumes_Å3": {"Sr": 18.7, "Y": 12.5, "In": 14.4, "O": 15.3}}, "ground_state": {"method": "r²SCAN", "program": "our DFT code", "energy_above_hull_meV_per_atom": 120, "magnetic_order": "none"}, "notes_on_the_results": {"notes": ["The remaining notes are on the crystal's structure and ground state.", "The ground state's Fermi level lies about 2.0 eV above a gap of about 1.3 eV, with 1 electron between them for every 14 atoms, and about 0.5 eV below a gap of about 0.6 eV, with 1 hole between them for every 14 atoms."]}, "run_times": {"this_property": ["Our DFT code, r²SCAN single point with Bader charges (14 atoms, 432 k-points): 29 s on 4 vCPUs (AMD EPYC)."]}}